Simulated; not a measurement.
{"formula": "C8H20N6S2", "space_group": "Cc", "property": "electric field gradients and quadrupole couplings", "method": {"name": "r²SCAN+rVV10", "program": "dft", "known_error": "In our tests on 74 crystals, 83 quadrupole couplings of various elements lay typically 10% from the measured ones, and within 25% four times in five, though small ones can be far off."}, "notes": ["The gradients are for atoms at rest. Vzz is the tensor's principal value of largest size. A coupling is the size of eQVzz/h, for the isotope's tabulated quadrupole moment Q (Stone, IAEA, INDC(NDS)-0833, 2021). A site's number counts its element's sites in the structure's order.", "Our tests had no ²H, and no ¹⁴N in a molecule. Where water or a CH₃, NH₃ or NH₄ group turns, a measured coupling is an average, and can be far smaller.", "The remaining notes are on the crystal's structure and ground state.", "In a crystal of molecules, the gap in r²SCAN+rVV10 was typically 35 to 45% narrower than by G₀W₀ in our tests."], "values": {"sites": {"C1": {"Vzz_1e21_V_per_m2": 2.15, "asymmetry": 0.46}, "C2": {"Vzz_1e21_V_per_m2": 2.05, "asymmetry": 0.44}, "C3": {"Vzz_1e21_V_per_m2": 2.22, "asymmetry": 0.51}, "C4": {"Vzz_1e21_V_per_m2": 2.1, "asymmetry": 0.45}, "C5": {"Vzz_1e21_V_per_m2": 2.06, "asymmetry": 0.45}, "C6": {"Vzz_1e21_V_per_m2": 3.24, "asymmetry": 0.27}, "C7": {"Vzz_1e21_V_per_m2": 3.21, "asymmetry": 0.24}, "C8": {"Vzz_1e21_V_per_m2": 2.23, "asymmetry": 0.53}, "H1": {"Vzz_1e21_V_per_m2": 2.7, "asymmetry": 0.04, "isotope": "2H", "quadrupole_coupling_size_MHz": 0.187, "highest_NQR_line_MHz": 0.142}, "H2": {"Vzz_1e21_V_per_m2": 2.7, "asymmetry": 0.04, "isotope": "2H", "quadrupole_coupling_size_MHz": 0.187, "highest_NQR_line_MHz": 0.142}, "H3": {"Vzz_1e21_V_per_m2": 2.71, "asymmetry": 0.04, "isotope": "2H", "quadrupole_coupling_size_MHz": 0.187, "highest_NQR_line_MHz": 0.142}, "H4": {"Vzz_1e21_V_per_m2": 2.69, "asymmetry": 0.05, "isotope": "2H", "quadrupole_coupling_size_MHz": 0.186, "highest_NQR_line_MHz": 0.142}, "H5": {"Vzz_1e21_V_per_m2": 2.71, "asymmetry": 0.05, "isotope": "2H", "quadrupole_coupling_size_MHz": 0.187, "highest_NQR_line_MHz": 0.143}, "H6": {"Vzz_1e21_V_per_m2": 3.18, "asymmetry": 0.18, "isotope": "2H", "quadrupole_coupling_size_MHz": 0.22, "highest_NQR_line_MHz": 0.175}, "H7": {"Vzz_1e21_V_per_m2": 2.74, "asymmetry": 0.04, "isotope": "2H", "quadrupole_coupling_size_MHz": 0.189, "highest_NQR_line_MHz": 0.144}, "H8": {"Vzz_1e21_V_per_m2": 3.46, "asymmetry": 0.15, "isotope": "2H", "quadrupole_coupling_size_MHz": 0.239, "highest_NQR_line_MHz": 0.188}, "H9": {"Vzz_1e21_V_per_m2": 2.74, "asymmetry": 0.05, "isotope": "2H", "quadrupole_coupling_size_MHz": 0.189, "highest_NQR_line_MHz": 0.144}, "H10": {"Vzz_1e21_V_per_m2": 2.44, "asymmetry": 0.21, "isotope": "2H", "quadrupole_coupling_size_MHz": 0.168, "highest_NQR_line_MHz": 0.135}, "H11": {"Vzz_1e21_V_per_m2": 2.71, "asymmetry": 0.05, "isotope": "2H", "quadrupole_coupling_size_MHz": 0.187, "highest_NQR_line_MHz": 0.143}, "H12": {"Vzz_1e21_V_per_m2": 3.15, "asymmetry": 0.19, "isotope": "2H", "quadrupole_coupling_size_MHz": 0.217, "highest_NQR_line_MHz": 0.173}, "H13": {"Vzz_1e21_V_per_m2": 2.71, "asymmetry": 0.03, "isotope": "2H", "quadrupole_coupling_size_MHz": 0.187, "highest_NQR_line_MHz": 0.142}, "H14": {"Vzz_1e21_V_per_m2": 3.13, "asymmetry": 0.19, "isotope": "2H", "quadrupole_coupling_size_MHz": 0.217, "highest_NQR_line_MHz": 0.173}, "H15": {"Vzz_1e21_V_per_m2": 2.67, "asymmetry": 0.05, "isotope": "2H", "quadrupole_coupling_size_MHz": 0.184, "highest_NQR_line_MHz": 0.141}, "H16": {"Vzz_1e21_V_per_m2": 2.46, "asymmetry": 0.21, "isotope": "2H", "quadrupole_coupling_size_MHz": 0.17, "highest_NQR_line_MHz": 0.137}, "H17": {"Vzz_1e21_V_per_m2": 2.72, "asymmetry": 0.03, "isotope": "2H", "quadrupole_coupling_size_MHz": 0.188, "highest_NQR_line_MHz": 0.143}, "H18": {"Vzz_1e21_V_per_m2": 3.49, "asymmetry": 0.15, "isotope": "2H", "quadrupole_coupling_size_MHz": 0.241, "highest_NQR_line_MHz": 0.19}, "H19": {"Vzz_1e21_V_per_m2": 2.71, "asymmetry": 0.04, "isotope": "2H", "quadrupole_coupling_size_MHz": 0.187, "highest_NQR_line_MHz": 0.143}, "H20": {"Vzz_1e21_V_per_m2": 3.21, "asymmetry": 0.18, "isotope": "2H", "quadrupole_coupling_size_MHz": 0.222, "highest_NQR_line_MHz": 0.176}, "N1": {"Vzz_1e21_V_per_m2": -9.8, "asymmetry": 0.02, "Vzz_axis": "at 70° to its shortest bond (to C)", "isotope": "14N", "quadrupole_coupling_size_MHz": 4.84, "highest_NQR_line_MHz": 3.66}, "N2": {"Vzz_1e21_V_per_m2": -7.14, "asymmetry": 0.35, "Vzz_axis": "at 86° to the line to its nearest atom, an H", "isotope": "14N", "quadrupole_coupling_size_MHz": 3.53, "highest_NQR_line_MHz": 2.95}, "N3": {"Vzz_1e21_V_per_m2": -6.59, "asymmetry": 0.51, "Vzz_axis": "at 88° to the line to its nearest atom, an H", "isotope": "14N", "quadrupole_coupling_size_MHz": 3.26, "highest_NQR_line_MHz": 2.86}, "N4": {"Vzz_1e21_V_per_m2": -6.69, "asymmetry": 0.49, "Vzz_axis": "at 89° to the line to its nearest atom, an H", "isotope": "14N", "quadrupole_coupling_size_MHz": 3.31, "highest_NQR_line_MHz": 2.88}, "N5": {"Vzz_1e21_V_per_m2": -7.07, "asymmetry": 0.36, "Vzz_axis": "at 89° to the line to its nearest atom, an H", "isotope": "14N", "quadrupole_coupling_size_MHz": 3.49, "highest_NQR_line_MHz": 2.93}, "N6": {"Vzz_1e21_V_per_m2": -9.79, "asymmetry": 0.01, "Vzz_axis": "at 70° to its shortest bond (to C)", "isotope": "14N", "quadrupole_coupling_size_MHz": 4.84, "highest_NQR_line_MHz": 3.65}, "S1": {"Vzz_1e21_V_per_m2": 22.0, "asymmetry": 0.46, "isotope": "33S", "quadrupole_coupling_size_MHz": 37.0, "highest_NQR_line_MHz": 19.1}, "S2": {"Vzz_1e21_V_per_m2": 22.0, "asymmetry": 0.5, "isotope": "33S", "quadrupole_coupling_size_MHz": 36.9, "highest_NQR_line_MHz": 19.2}}}, "structure": {"cell": {"a": 9.51, "b": 7.639, "c": 17.865, "beta": 95.4}, "sites": [["C", "4a", 0, 0.0296, 0], ["C", "4a", 0.0341, 0.1024, 0.1543], ["C", "4a", 0.1292, 0.1895, 0.099], ["C", "4a", 0.134, 0.1723, 0.6234], ["C", "4a", 0.2143, 0.0882, 0.561], ["C", "4a", 0.2901, 0.3335, 0.2937], ["C", "4a", 0.3761, 0.1588, 0.8799], ["C", "4a", 0.4187, 0.4248, 0.0565], ["H", "4a", 0.0101, 0.0455, 0.4486], ["H", "4a", 0.0867, 0.0989, 0.2115], ["H", "4a", 0.0854, 0.3145, 0.0782], ["H", "4a", 0.1093, 0.3095, 0.6109], ["H", "4a", 0.1962, 0.1665, 0.678], ["H", "4a", 0.1791, 0.3363, 0.3854], ["H", "4a", 0.2348, 0.2145, 0.1262], ["H", "4a", 0.1964, 0.3048, 0.8726], ["H", "4a", 0.2168, 0.1764, 0.513], ["H", "4a", 0.2251, 0.1746, 0.955], ["H", "4a", 0.3235, 0.0559, 0.581], ["H", "4a", 0.3223, 0.1879, 0.3899], ["H", "4a", 0.3155, 0.5171, 0.5631], ["H", "4a", 0.3469, 0.2971, 0.7816], ["H", "4a", 0.4028, 0.2894, 0.0381], ["H", "4a", 0.4297, 0.3162, 0.2133], ["H", "4a", 0.434, 0.328, 0.656], ["H", "4a", 0.4635, 0.176, 0.2923], ["H", "4a", 0.4471, 0.3472, 0.4842], ["H", "4a", 0.4949, 0.1553, 0.7907], ["N", "4a", 0.1427, 0.0737, 0.0342], ["N", "4a", 0.2577, 0.2755, 0.3603], ["N", "4a", 0.2581, 0.2199, 0.9047], ["N", "4a", 0.4017, 0.267, 0.264], ["N", "4a", 0.4091, 0.2085, 0.8122], ["N", "4a", 0.5007, 0.4215, 0.1306], ["S", "4a", 0.1874, 0.4882, 0.245], ["S", "4a", 0.4859, 0.0207, 0.9345]], "relaxed_in": "r²SCAN+rVV10", "starting_structure": "a measured one from the Crystallography Open Database"}, "ground_state": {"method": "r²SCAN+rVV10", "program": "dft", "energy_above_hull_meV_per_atom": 122, "magnetic_order": "none"}, "notes_on_the_results": {"notes": ["By Löwdin's projections, N1's p orbital along the axis of Vzz holds 1.63 electrons, and the two across it 1.13 each on average; N2's p orbital along the axis of Vzz holds 1.65 electrons, and the two across it 1.29 each on average; N6's p orbital along the axis of Vzz holds 1.63 electrons, and the two across it 1.13 each on average. These counts move charge from anions to cations, so they compare only between sites with like neighbours, and to about 0.03 electron. In our tests such counts followed large changes of a gradient, but not always those of about 10%.", "The remaining notes are on the crystal's structure and ground state.", "Its volume ends 7% smaller than in the measured structure from which it began. The calculation leaves out thermal and zero-point expansion."]}, "run_times": {"this_property": ["r²SCAN+rVV10 single point with electric field gradients (72 atoms, 64 k-points): 51 s on 16 vCPUs (Intel Xeon).", "r²SCAN+rVV10 single point (72 atoms, 64 k-points): 75 s on 16 vCPUs (Intel Xeon).", "Together these used 34 vCPU-minutes."]}}